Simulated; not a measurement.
{"formula": "CsTmCdTe3", "space_group": "Cmcm", "property": "phonon spectrum", "method": {"name": "harmonic phonons by finite displacements in r²SCAN+rVV10", "program": "Our DFT code for the forces and phonopy 4.13 for the interpolation, with our own scripts for the force constants and sums", "known_error": "In our tests of r²SCAN on insulators without moments, the highest optical frequency at Γ, without any longitudinal shift, was typically 1.3% from the measured one (91 crystals) and the entropy at 298 K 1.2% (62), with nine in ten within about 6 and 4%, but one soft polar mode was 30% too low."}, "notes": ["The force constants are from frozen waves at 6 distinct wavevectors, on a superlattice that is at least 8 Å across.", "The LO–TO splitting is from Born charges and ε∞ found by perturbation theory in our DFT code with r²SCAN.", "The optical frequencies at Γ are without the shift of the longitudinal modes.", "On a superlattice under 10 Å across the displacements may be off by 5% or more, since it has few of the long waves on which they rest.", "The sums over the modes are given whether or not the crystal survives to each temperature, and leave out anharmonicity and thermal expansion.", "The sums also lack the part of the 4f electrons that are held in the core.", "An instability between the calculated wavevectors could be missed, as could a weak one to a uniform strain.", "The Debye temperature is that of a Debye spectrum with the same mean frequency, and can lie far from the usual one, which rests on the sound waves.", "The dispersion's lines are in the reciprocal axes of the conventional cell, and run from Γ up to the wave that doubles the primitive cell. A point with * is interpolated, which is least sure for the lowest branches, and can make a real mode imaginary. At ζ = 0 the longitudinal modes have their shift for that direction. On a superlattice under 10 Å across, a low mode with * can be off by half or more, as one was in our test of HfVGe.", "Wavevectors q are in the reciprocal axes of the conventional cell. After ≡ comes the shortest equivalent one.", "Our tests of these vibrations against measurement had no crystal with a partly filled 4f shell in the core.", "The values leave out spin–orbit coupling.", "The remaining notes are on the crystal's structure and ground state.", "Tm is calculated as trivalent, with its 4f electrons held in the core, so their moment and levels are left out. Its PAW file is pslibrary's, regenerated with an added f projector that was set by agreement with VASP.", "Tm's empty 4f level may really lie below the conduction band, and narrow the gap.", "The gap in r²SCAN+rVV10 is typically 20 to 30% too narrow, by our tests.", "With spin–orbit coupling a gap in r²SCAN+rVV10 is usually too narrow, so it needn't be nearer the real one than the gap without.", "The ground state's values with spin–orbit coupling are our DFT code's without it, plus the changes that VASP finds in r²SCAN, since our DFT code can't add it with our PAW files that hold 4f electrons in the core."], "caution": "The crystal's structure or ground state is in some doubt; see the notes after the results.", "values": {"has_imaginary_modes": false, "highest_frequency_cm-1": 177, "optical_frequencies_at_gamma_cm-1": [31, 38, 39, 40, 48, 50, 54, 55, 56, 56, 60, 64, 68, 70, 85, 87, 89, 97, 97, 98, 103, 109, 121, 121, 124, 130, 130, 133, 134, 144, 165, 169, 172], "highest_longitudinal_frequency_at_gamma_cm-1": 177, "frequencies_at_zone_boundary_cm-1": {"q = (1, 0, 0) ≡ (0, 1, 0)": [18, 22, 28, 31, 38, 38, 43, 45, 45, 46, 51, 57, 57, 63, 67, 69, 69, 85, 86, 92, 97, 97, 98, 103, 110, 120, 122, 125, 131, 132, 134, 135, 144, 167, 172, 174], "q = (0, 0, 1/2)": [18, 18, 23, 23, 39, 39, 47, 47, 51, 51, 55, 55, 58, 58, 65, 65, 75, 75, 86, 86, 97, 97, 104, 104, 123, 123, 128, 128, 133, 133, 134, 134, 153, 153, 175, 175], "q = (1, 0, 1/2) ≡ (0, 1, 1/2)": [25, 25, 31, 31, 41, 41, 43, 43, 52, 52, 53, 53, 55, 55, 65, 65, 75, 75, 86, 86, 97, 97, 103, 103, 124, 124, 127, 127, 129, 129, 134, 134, 154, 154, 175, 175], "q = (1/2, 1/2, 0)": [36, 37, 40, 43, 46, 48, 52, 54, 56, 57, 59, 61, 63, 71, 73, 79, 79, 87, 87, 93, 94, 103, 110, 110, 110, 113, 120, 120, 130, 132, 139, 144, 148, 152, 165, 172], "q = (1/2, 1/2, 1/2)": [38, 38, 41, 41, 50, 50, 53, 53, 57, 57, 61, 61, 66, 66, 75, 75, 81, 81, 90, 90, 98, 98, 107, 107, 117, 117, 120, 120, 131, 131, 143, 143, 147, 147, 169, 169]}, "dispersion_cm-1": {"(ζ, 0, 0)": {"ζ = 0": [0, 0, 0, 31, 38, 39, 40, 48, 50, 54, 55, 56, 56, 60, 64, 68, 70, 85, 87, 89, 97, 98, 103, 109, 121, 121, 122, 124, 130, 130, 133, 144, 152, 165, 169, 172], "ζ = 1/2*": [38, 39, 40, 41, 43, 49, 51, 53, 56, 58, 60, 61, 63, 71, 72, 79, 80, 86, 87, 93, 93, 103, 109, 110, 110, 113, 119, 120, 131, 132, 139, 144, 148, 152, 165, 172], "ζ = 1": [18, 22, 28, 31, 38, 38, 43, 45, 45, 46, 51, 57, 57, 63, 67, 69, 69, 85, 86, 92, 97, 97, 98, 103, 110, 120, 122, 125, 131, 132, 134, 135, 144, 167, 172, 174]}, "(0, ζ, 0)": {"ζ = 0": [0, 0, 0, 31, 38, 39, 40, 48, 50, 54, 55, 56, 57, 60, 64, 68, 78, 85, 87, 89, 97, 97, 98, 103, 109, 121, 121, 125, 130, 133, 134, 134, 144, 169, 171, 172], "ζ = 1/2*": [12, 15, 20, 30, 38, 41, 41, 43, 47, 52, 54, 55, 57, 63, 66, 68, 74, 85, 86, 91, 97, 97, 98, 103, 110, 121, 122, 125, 131, 132, 133, 134, 144, 168, 171, 173], "ζ = 1": [18, 22, 28, 31, 38, 38, 43, 45, 45, 46, 51, 57, 57, 63, 67, 69, 69, 85, 86, 92, 97, 97, 98, 103, 110, 120, 122, 125, 131, 132, 134, 135, 144, 167, 172, 174]}, "(0, 0, ζ)": {"ζ = 0": [0, 0, 0, 31, 38, 39, 40, 48, 50, 55, 55, 56, 56, 60, 64, 70, 71, 85, 87, 89, 97, 97, 98, 109, 121, 121, 124, 130, 130, 133, 134, 136, 144, 165, 169, 177], "ζ = 1/4*": [9, 12, 23, 27, 32, 43, 44, 46, 49, 55, 56, 56, 56, 59, 64, 69, 72, 82, 85, 86, 97, 97, 101, 108, 122, 122, 126, 129, 131, 133, 134, 136, 147, 160, 172, 177], "ζ = 1/2": [18, 18, 23, 23, 39, 39, 47, 47, 51, 51, 55, 55, 58, 58, 65, 65, 75, 75, 86, 86, 97, 97, 104, 104, 123, 123, 128, 128, 133, 133, 134, 134, 153, 153, 175, 175]}}, "density_of_states": {"bin_width_cm-1": 10, "percent_of_modes": [0, 1, 3, 6, 11, 13, 9, 6, 5, 7, 6, 5, 10, 4, 6, 2, 2, 4]}, "mean_frequency_cm-1": 89, "mean_frequency_by_element_cm-1": {"Cs": 53, "Tm": 85, "Cd": 102, "Te": 98}, "debye_temperature_of_the_mean_frequency_K": 171, "widest_gap_cm-1": 0, "zero_point_energy_meV_per_atom": 16.6, "vibrational_free_energy_meV_per_atom": {"50 K": 15, "100 K": 5, "200 K": -28, "298 K": -74, "600 K": -258, "1000 K": -562}, "vibrational_entropy_J_per_K_mol_atoms": {"50 K": 10.8, "100 K": 23.6, "200 K": 39.5, "298 K": 49.2, "600 K": 66.5, "1000 K": 79.2}, "isochoric_heat_capacity_J_per_K_mol_atoms": {"50 K": 15.0, "100 K": 21.4, "200 K": 23.9, "298 K": 24.5, "600 K": 24.8, "1000 K": 24.9}, "isochoric_specific_heat_at_298_K_J_per_g_K": 0.184, "mean_on_site_force_constant_N_per_m": {"Cs": 24, "Tm": 85, "Cd": 86, "Te": 84}, "rms_displacement_along_one_axis_at_298_K_Å": {"Cs": 0.159, "Tm": 0.114, "Cd": 0.133, "Te": 0.117}, "rms_displacement_along_one_axis_at_0_K_Å": {"Cs": 0.051, "Tm": 0.038, "Cd": 0.046, "Te": 0.041}, "rms_displacement_by_axis_at_298_K_Å": {"Cs": {"a": 0.15, "b": 0.143, "c": 0.181}, "Tm": {"a": 0.103, "b": 0.132, "c": 0.106}, "Cd": {"a": 0.127, "b": 0.153, "c": 0.115}, "Te": {"a": 0.114, "b": 0.124, "c": 0.112}}}, "structure": {"cell": {"a": 4.453, "b": 16.736, "c": 11.683}, "sites": [["Cs", "4c", 0, 0.2509, 0.25], ["Tm", "4a", 0, 0, 0], ["Cd", "4c", 0, 0.5418, 0.25], ["Te", "4c", 0, 0.9363, 0.25], ["Te", "8f", 0, 0.3766, 0.5427]], "relaxed_in": "r²SCAN+rVV10", "starting_structure": "a measured one from the Crystallography Open Database"}, "ground_state": {"method": "r²SCAN+rVV10", "program": "our DFT code", "energy_above_hull_meV_per_atom": 0, "magnetic_order_without_4f_moments": "none"}, "notes_on_the_results": {"notes": ["The zone's boundary is listed only where a wave doubles the cell. The softest mode there has 52% of its kinetic energy on Te, 32% on Tm and 15% on Cd, and moves the atoms mostly along c.", "The spectrum has no gap wider than 6 cm⁻¹.", "The remaining notes are on the crystal's structure and ground state.", "The ground state's band edges weren't searched for again with spin–orbit coupling, so its gap with that may be too wide."]}, "run_times": {"this_property": ["Our DFT code, r²SCAN+rVV10 single point (12 atoms, 80 k-points): 34 s on 4 vCPUs (AMD EPYC).", "Our DFT code, r²SCAN+rVV10 single point, 55 runs: from 18 s (12 atoms, 80 k-points) to 72 s (24 atoms, 40 k-points) on 16 vCPUs, summing to 34 min.", "Our DFT code, r²SCAN DFPT permittivity and Born charges with their ground state (12 atoms, 48 k-points, 256-point k-mesh for the field's response in a reduced basis): 3.6 min on 16 vCPUs (AMD EPYC).", "phonopy, phonon spectrum and thermal properties from given force constants (12 atoms): 4 s on 4 vCPUs (Intel Xeon).", "phonopy, phonon density of states from given force constants (12 atoms): 2 s on 4 vCPUs (Intel Xeon).", "phonopy, phonon dispersion from given force constants (12 atoms): 2 s on 4 vCPUs (Intel Xeon).", "Together these used 10 vCPU-hours."]}}